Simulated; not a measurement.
{"formula": "Zr3Ir2PdAl3", "space_group": "P-62m", "property": "orbital make-up of the electronic states", "method": {"name": "r²SCAN, with Löwdin's projections of the states", "program": "our DFT code", "known_error": "In our tests on 61 crystals, our DFT code and VASP agreed within 0.05 eV on a centre and 1 point on a share nine times in ten, but another choice of orbitals often changes a share by 10 to 60% of itself, and typically moves a centre by 0.1 eV, or by 0.3 for an early metal's d and 0.7 for a metal's p."}, "notes": ["Our DFT code projects the states on free atoms' orbitals, made orthogonal by Löwdin's method, and our own script averages over energy, so counts and shares are approximate.", "A shell's centre is the mean energy of the middle 80% of its filled states, over all its element's atoms, and its marks are the means around their 10% and 90% points. Its count includes its share of the bonds, so a formally empty shell has one too.", "Energies are from the Fermi level, and states are counted down to −12 eV, or −17 for Zr 4d and Al 3p. A shell may have gaps between its marks, so its centre is a mean and needn't be a level. Weight in a distant band can pull a mark far out, and the centre too.", "Densities of states are of both spins, and are converged to about 5%, except beside narrow peaks and in dips. Those at the Fermi level are averaged over about 0.1 eV, so beside a steep edge they take in its tail.", "The rest of the states lies in shells that aren't named, such as most elements' outer s, or in no orbital, as between the atoms. Most metals' empty p shells aren't projected on, so their neighbours' counts and shares take in part of that weight.", "These states are calculated without spin–orbit coupling, which would split Ir 5d."], "structure": {"cell": {"a": 7.218, "c": 3.472}, "sites": [["Zr", "3f", 0.4076, 0, 0], ["Ir", "2d", "1/3", "2/3", 0.5], ["Pd", "1a", 0, 0, 0], ["Al", "3g", 0.7398, 0, 0.5]], "relaxed_in": "r²SCAN", "starting_structure": "a calculated one from the Open Quantum Materials Database"}, "values": {"filled_shells": {"Zr 4d": {"electrons_per_atom": 3.0, "centre_eV": -2.74, "lower_mark_eV": -5.5, "upper_mark_eV": -0.5}, "Ir 5d": {"electrons_per_atom": 8.0, "centre_eV": -3.25, "lower_mark_eV": -4.6, "upper_mark_eV": -1.6}, "Pd 4d": {"electrons_per_atom": 9.3, "centre_eV": -4.27, "lower_mark_eV": -5.6, "upper_mark_eV": -2.8}, "Al 3p": {"electrons_per_atom": 2.3, "centre_eV": -3.08, "lower_mark_eV": -6.2, "upper_mark_eV": -0.5}}, "states_at_the_fermi_level_per_eV_per_atom": 0.41, "mean_states_per_eV_per_atom_in_ranges_from_the_fermi_level": {"−1.5 to 0 eV": 0.57, "−0.3 to 0 eV": 0.38, "0 to 0.3 eV": 0.42, "0 to 1.5 eV": 0.56}, "shares_at_the_fermi_level_percent": {"Zr 4d": 40, "Al 3p": 25, "Ir 5d": 21, "Pd 4d": 3, "the rest": 11}, "states_at_the_fermi_level_per_eV_per_atom_of_its_element": {"Zr 4d": 0.5, "Ir 5d": 0.4, "Pd 4d": 0.12, "Al 3p": 0.31}}, "ground_state": {"method": "r²SCAN", "program": "our DFT code", "energy_above_hull_meV_per_atom": 10, "magnetic_order": "none"}, "notes_on_the_results": {"notes": ["Within 1.5 eV of the Fermi level the density of states, per eV and atom and averaged over about 0.1 eV, is highest (1.04) at +1.40 eV. Within 1.5 eV of the Fermi level it is lowest (0.19) at +0.45 eV."]}, "run_times": {"this_property": ["Our DFT code, r²SCAN single point with density of states (9 atoms, 360 k-points, 2,299-point k-mesh for the density of states): 21 s on 16 vCPUs (AMD EPYC)."]}}